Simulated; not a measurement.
{"formula": "Sc6SbAs2Se3", "space_group": "C2/m", "property": "plasma frequency and Fermi velocity", "method": {"name": "r²SCAN", "program": "The DFT code and BoltzTraP2 26.3.1", "known_error": "In our tests on 28 metals, its plasma frequencies missed the measured ones by 13% in the median and were mostly too high, most of all in the magnets Fe and FeSn, at 1.7 and 2.6 times the measured."}, "notes": ["BoltzTraP2 interpolated the bands from 14418 irreducible k-points. The sums over the Fermi surface are at 300 K, without spin–orbit coupling. The plasma frequency is Drude's, unscreened. All electrons are taken to have one mean free path λ, which isn't calculated. Correlations that make electrons heavier are left out."], "structure": {"cell": {"a": 17.093, "b": 3.909, "c": 7.872, "beta": 103.22}, "sites": [["Sc", "4i", 0.1715, 0, 0.5763], ["Sc", "4i", 0.1719, 0, 0.1014], ["Sc", "4i", 0.4949, 0, 0.7363], ["Sb", "2a", 0, 0, 0], ["As", "4i", 0.3328, 0, 0.6643], ["Se", "2c", 0, 0, 0.5], ["Se", "4i", 0.3353, 0, 0.1664]], "relaxed_in": "r²SCAN", "starting_structure": "a calculated one from the Alexandria database"}, "values": {"plasma_frequency_eV": 3.59, "rms_fermi_velocity_1e5_m_per_s": 5.01, "resistivity_times_mean_free_path_1e-16_ohm_m2": 20.1, "lowest_plasma_frequency_eV": 2.97, "highest_plasma_frequency_eV": 3.97, "resistivity_times_mean_free_path_along_best_axis_1e-16_ohm_m2": 16.5, "resistivity_times_mean_free_path_along_worst_axis_1e-16_ohm_m2": 27.7}, "ground_state": {"method": "r²SCAN", "program": "dft", "energy_above_hull_meV_per_atom": 28, "magnetic_order": "none"}, "notes_on_the_results": {"notes": ["The plasma frequency is 3.97 eV at 4° from a, 3.75 along b and 2.97 at 4° from the normal to the ab plane, with a root mean square of 3.59. On their own k-mesh, these sums have 0.42 states per eV and atom at the Fermi level.", "The resistivity times λ is 16.5 × 10⁻¹⁶ Ω m² at 3° from a, 18.9 along b and 27.7 at 3° from the normal to the ab plane, with a harmonic mean of 20.1."]}, "run_times": {"this_property": ["r²SCAN single point with band energies, 20 runs (12 atoms, 200 k-points): from 18 s (bands at 82 k-points) to 80 s (bands at 1,968 k-points) on 16 vCPUs (AMD EPYC), summing to 17 min.", "BoltzTraP2, band interpolation and Boltzmann transport, 4 runs (12 atoms, 5 bands): from 4 s (82 irreducible k-points) to 16 s (1,968 irreducible k-points) on 4 vCPUs (AMD EPYC), summing to 29 s.", "BoltzTraP2, band interpolation and Boltzmann transport, 2 runs (12 atoms, 5 bands): 82 s (4,730 irreducible k-points) and 15 min (14,418 irreducible k-points) on 32 vCPUs (AMD EPYC).", "Together these used 13 vCPU-hours."]}}